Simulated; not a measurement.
{"formula": "MnHfO3", "space_group": "R-3", "property": "dielectric response", "method": {"name": "r²SCAN+U (U = 1.7 eV on Mn) finite displacements for the vibrations and the Born charges, by forces and Berry phases, and HSE06 perturbation theory for the electronic permittivity, at 0 K, in its magnetic order", "program": "dft", "known_error": "In our tests of this method on magnetic insulators in which HSE06 gave a value, most of them with a U, the electronic permittivity was typically 5% from the measured one (12 crystals, whose mean errors reached 10%), and the static one typically 7% (15, many measured at room temperature, whose mean errors reached 21%)."}, "notes": ["Perturbation theory here doesn't take r²SCAN with spin, so the electronic permittivity is HSE06's, on the same structure.", "The indices and the reflectance, at normal incidence, hold well below the gap and above the vibrations, and the polarisability is by Clausius and Mossotti's relation. A single permittivity is a mean over directions, and the single index and the reflectance follow from the mean electronic permittivity. The principal indices are listed lowest first, and the birefringence is their spread.", "Tensors have x along a and y in the plane of a and b, and a Born tensor is that of the atom at its site's listed position, with a row for each direction of the field.", "The listed frequencies are harmonic, at Γ and transverse, with each degenerate set given once. Stability away from Γ wasn't calculated.", "The values leave out spin–orbit coupling.", "The remaining notes are on the crystal's structure and ground state.", "In our tests on oxides of divalent Mn or Ni, the gap in r²SCAN with a U was mostly too narrow, by up to 1.8 eV.", "r²SCAN+U can choose the wrong magnetic order, or give one to a crystal that really has none."], "structure": {"cell": {"a": 5.407, "c": 14.462}, "sites": [["Mn", "6c", 0, 0, 0.1393], ["Hf", "6c", 0, 0, 0.3527], ["O", "18f", 0.0168, 0.308, 0.2539]], "relaxed_in": "r²SCAN+U (U = 1.7 eV on Mn)", "starting_structure": "a calculated one from the Open Quantum Materials Database"}, "values": {"static_permittivity": 16.5, "electronic_permittivity": 4.05, "ionic_permittivity": 12.5, "refractive_index": 2.01, "principal_refractive_indices": [1.953, 2.041, 2.041], "birefringence": 0.088, "reflectance_below_the_gap": 0.113, "electronic_polarisability_Å3_per_formula_unit": 7.34, "static_permittivity_tensor": [[16.8, 0, 0], [0, 16.8, 0], [0, 0, 15.9]], "electronic_permittivity_tensor": [[4.16, 0, 0], [0, 4.16, 0], [0, 0, 3.81]], "born_charges_e": [{"site": "Mn", "mean": 2.54, "tensor": [[2.49, 0.06, 0], [-0.06, 2.49, 0], [0, 0, 2.63]]}, {"site": "Hf", "mean": 4.85, "tensor": [[5.3, -0.03, 0], [0.03, 5.3, 0], [0, 0, 3.96]]}, {"site": "O", "mean": -2.46, "tensor": [[-2.03, -0.12, -0.61], [-0.1, -3.16, -0.15], [-0.59, -0.28, -2.2]]}], "infrared_active_frequencies_cm-1": [168, 202, 279, 299, 396, 434, 490, 651], "permittivity_that_each_adds": [0.25, 2.5, 5.83, 0.76, 1.72, 0.76, 0.62, 0.02], "other_optical_frequencies_cm-1": [118, 174, 176, 211, 254, 337, 446, 470, 560, 656], "highest_polar_longitudinal_frequency_cm-1": 677}, "ground_state": {"method": "r²SCAN+U", "program": "dft", "energy_above_hull_meV_per_atom": 31, "magnetic_order": "antiferromagnetic"}, "notes_on_the_results": {"notes": ["Of the 12.5 that the ions add to the mean permittivity, 5.83 comes from the vibration at 279 cm⁻¹ (kinetic energy 87% O), 2.50 from that at 202 cm⁻¹ (72% Mn and 22% O) and 1.72 from that at 396 cm⁻¹ (97% O). The lowest vibration that adds 0.1 or more is at 168 cm⁻¹ (74% Mn and 23% Hf), and adds 0.25. The polar vibrations' mean frequency, weighted by what each adds and taken over inverse squares, is 270 cm⁻¹.", "The lowest optical vibration's kinetic energy is 87% Hf and 13% Mn, and the highest one's 100% O.", "The structure's symmetry forbids piezoelectricity.", "For comparison, the crystal was relaxed again and calculated wholly in PBEsol, with a U of 3.9 eV on Mn. Its volume there is 0.4% smaller. Its gap on the k-mesh is then 3.58 eV. That gives a mean electronic permittivity of 4.60 and a static one of 17.5, with the lowest vibration at 115 cm⁻¹. That relaxation, and any run in PBEsol with phonons or Berry phases, count in this record's times, but not in its values."]}, "run_times": {"this_property": ["r²SCAN+U finite-difference Γ-point phonons with their ground state (10 atoms, 98 k-points, spin-polarised): 1.8 min on 16 vCPUs (AMD EPYC).", "r²SCAN+U single point with Berry-phase polarisation, 11 runs (10 atoms, 5×5×5 k-mesh, spin-polarised): 22 to 48 s each on 4 vCPUs (AMD EPYC), summing to 7.3 min.", "HSE06 single point (10 atoms, 25 k-points, spin-polarised): 10 s on 16 vCPUs (AMD EPYC).", "HSE06 DFPT permittivity and Born charges with their ground state (10 atoms, 25 k-points, further k-points of its own for the field's response, spin-polarised): 2.8 min on 16 vCPUs (AMD EPYC).", "PBEsol+U single point, 2 runs (10 atoms, spin-polarised): 10 s (98 k-points) and 18 s (7×7×7 k-mesh) on 4 vCPUs (AMD EPYC).", "PBEsol+U relaxation (10 atoms, 98 k-points, spin-polarised, 6 steps): 15 s on 4 vCPUs (AMD EPYC).", "PBEsol+U single point with band energies (10 atoms, 7×7×7 k-mesh, bands at 89 k-points, spin-polarised): 12 s on 16 vCPUs (AMD EPYC).", "PBEsol+U single point with band energies, 2 runs (10 atoms, 7×7×7 k-mesh, spin-polarised): 20 s (bands at 26 k-points) and 22 s (bands at 41 k-points) on 4 vCPUs (AMD EPYC).", "PBEsol+U DFPT Γ-point phonons, permittivity and Born charges with their ground state (10 atoms, 98 k-points, further k-points of its own for the field's response, spin-polarised): 42 s on 16 vCPUs (AMD EPYC).", "Together these used 2.1 vCPU-hours."]}}